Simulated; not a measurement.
{"formula": "FrBa2Ni2F9", "space_group": "R3m", "property": "relaxed structure and formation energy", "method": {"name": "r²SCAN+U (U = 2.4 eV on Ni)", "program": "dft", "known_error": "On oxides and halides with a U in our tests, it missed measured formation enthalpies by 0.03 eV per atom and volumes by 1% on average."}, "notes": ["DFT took every step of the relaxation. No distortion of lower symmetry was looked for, except any that an order of spins or orbitals brings, so the crystal may be unstable against one.", "The values with spin–orbit coupling rest on a further run, with no atom moved and the spins started along c. All the others leave it out.", "The hull is built from a list of measured and predicted phases of these elements, in the same method. Most of those were relaxed by a learned potential and then loosely by DFT, which in a few left the potential's cell as it was.", "The energies of the metals with a U, and of O₂, F₂ and Cl₂, each have a shift that is fitted to measured formation enthalpies.", "In our tests on fluorides of Cr and Co, the method favoured the metal's higher valence by about 0.2 eV per metal atom, which bears on the energy above the hull.", "A label such as Ba1 counts that element's sites, in the structure's order.", "The formation energy is relative to bcc Fr (a calculated form, as the solid has never been made), bcc Ba, Ni's fitted energy and F₂'s fitted energy.", "Our list of phases has no other structure of this formula, so none was compared.", "Nearly all the compounds of Fr from which the hull is built are copies of like elements' compounds, so a missing competing phase is likelier than usual.", "Francium has no stable isotope, so this crystal is radioactive.", "In our tests on five chlorides and bromides, the gap in r²SCAN with a U was up to 1.5 eV too narrow. We have tested no fluoride, whose gap may be several eV too narrow.", "With spin–orbit coupling a gap in r²SCAN+U is usually too narrow, so it needn't be nearer the real one than the gap without.", "r²SCAN+U can choose the wrong magnetic order, or give one to a crystal that really has none."], "structure": {"cell": {"a": 5.893, "c": 21.36}, "sites": [["Fr", "3a", 0, 0, 0], ["Ba", "3a", 0, 0, 0.2147], ["Ba", "3a", 0, 0, 0.4209], ["Ni", "3a", 0, 0, 0.6047], ["Ni", "3a", 0, 0, 0.8269], ["F", "9b", 0.1585, 0.8415, 0.5435], ["F", "9b", 0.1641, 0.8359, 0.3166], ["F", "9b", 0.1657, 0.8343, 0.7809]], "relaxed_in": "r²SCAN+U (U = 2.4 eV on Ni)", "before_relaxation": {"source": "a guess, made by putting other elements into another crystal's structure, with its cell estimated from like compounds, by learned potentials and a fit to DFT's volumes", "space_group": "R3m", "cell": {"a": 5.862, "c": 21.382}, "sites": [["Fr", "3a", 0, 0, 0], ["Ba", "3a", 0, 0, 0.2151], ["Ba", "3a", 0, 0, 0.4208], ["Ni", "3a", 0, 0, 0.6057], ["Ni", "3a", 0, 0, 0.8265], ["F", "9b", 0.1595, 0.8405, 0.5443], ["F", "9b", 0.1636, 0.8364, 0.3176], ["F", "9b", 0.1665, 0.8335, 0.7799]]}}, "values": {"formation_energy_eV_per_atom": -3.196, "energy_above_hull_meV_per_atom": 30, "band_gap_eV": 5.08, "gap_is_direct": false, "least_direct_gap_eV": 5.18, "density_g_per_cm3": 6.09, "volume_Å3_per_atom": 15.3, "magnetic_order": "ferrimagnetic", "kind_of_order_is_decided_in_this_method": true, "net_moment_μB_per_formula_unit": 0.0, "formation_energy_with_spin_orbit_eV_per_atom": -3.196, "band_gap_with_spin_orbit_eV": 4.81, "dimensions_of_bonding": 3, "is_polar": true, "nearest_neighbours_Å": {"Ni–F": 1.96, "Ba–F": 2.74, "Fr–F": 2.97}, "neighbours": {"Fr": "12 F (6 at 2.97, 3 at 2.98 and 3 at 3.18 Å) [FrF₁₂ anticuboctahedron]", "Ba1": "12 F (3 at 2.74, 3 at 2.75 and 6 at 2.95 Å) [BaF₁₂ cuboctahedron]", "Ba2": "12 F (3 at 2.79, 6 at 3.00 and 3 at 3.08 Å) [BaF₁₂ anticuboctahedron]", "Ni1 and Ni2": "6 F at 1.96 to 2.08 Å [NiF₆ octahedron, angles 84 to 98°]", "F1": "2 Ni at 2.08 Å (172° apart), 3 Ba (2 at 2.95 and 1 at 3.08 Å) and 1 Fr at 3.18 Å", "F2": "1 Ni at 1.98 Å, 2 Ba at 2.75 and 2.79 Å and 2 Fr at 2.97 Å", "F3": "1 Ni at 1.96 Å, 3 Ba (1 at 2.74 and 2 at 3.00 Å) and 1 Fr at 2.98 Å"}, "shortest_distances_of_other_pairs_Å": {"Ba–Ni": 3.6, "Fr–Ni": 3.65, "Fr–Ba": 3.88}, "lowest_mixture_of_other_formulas": [{"formula": "Ba6Ni7F26", "space_group": "Immm", "share_of_atoms": 0.398, "formation_energy_eV_per_atom": -3.204, "structure_is_by_analogy": true}, {"formula": "FrNiF3", "space_group": "P6_3/mmc", "share_of_atoms": 0.357, "formation_energy_eV_per_atom": -2.586, "structure_is_by_analogy": true}, {"formula": "BaF2", "space_group": "Fm-3m", "share_of_atoms": 0.245, "formation_energy_eV_per_atom": -4.197, "structure_is_from": "the Materials Project"}], "energy_above_that_mixture_meV_per_atom": 30}, "notes_on_the_results": {"notes": ["Through its 12 F, Ba1 shares faces with 4 Ba and 6 Ni, and corners with 6 Ba. Through its 12 F, Ba2 shares faces with 4 Ba and 4 Ni, and corners with 6 Ba and 3 Ni. Through its 6 F, Ni1 shares faces with 4 Ba, and corners with 3 Ba and 3 Ni (Ni–F–Ni 172°). Through its 6 F, Ni2 shares faces with 6 Ba, and corners with 3 Ni (Ni–F–Ni 172°). That count leaves out Fr.", "The relaxed crystal is itself among the listed phases, one built by analogy with a form of CsBa₂Ni₂F₉.", "Its opposed Ni moments are equal, as in an antiferromagnet, and it counts as ferrimagnetic only because no symmetry relates their sites.", "Occupations of the d shells' natural orbitals, out of 1 for each spin, with U = 2.4 eV on Ni: Ni1, majority 1.00 × 5 and minority 1.00 × 3, 0.10 × 2; Ni2, majority 1.00 × 5 and minority 1.00 × 3, 0.11 × 2.", "The band gap is indirect, from the zone-boundary point k = (0, 0, 1.5) to the zone-boundary point k = (0.5, 0, 0.5). Both edges of the gap belong to the spin of the negative moments. The least direct gap within one spin lies at the zone-boundary point k = (0, 0.5, 1). Here k is in the reciprocal axes of the conventional cell."]}, "run_times": {"relaxation_and_ground_state": ["r²SCAN+U single point, 13 runs: from 9 s (14 atoms, 36 k-points, light settings) to 2.5 min (14 atoms, 196 k-points, spin-polarised) on 4 vCPUs, summing to 12 min.", "r²SCAN+U single point (28 atoms, 98 k-points, spin-polarised): 44 s on 16 vCPUs (Intel Xeon).", "r²SCAN+U relaxation (14 atoms, 50 k-points, spin-polarised, 8 steps): 77 s on 16 vCPUs (Intel Xeon).", "r²SCAN+U single point with band energies, 3 runs (14 atoms, 196 k-points, spin-polarised): from 25 s (bands at 11 k-points) to 60 s (bands at 42 k-points) on 16 vCPUs (Intel Xeon), summing to 2.1 min.", "r²SCAN+U single point with band energies (14 atoms, 36 k-points, bands at 11 k-points, spin-polarised): 77 s on 4 vCPUs (Intel Xeon).", "r²SCAN+U+SOC single point with band energies, 2 runs (14 atoms, 36 k-points): 63 s (bands at 11 k-points) and 5.3 min (with a search for the band edges over many further k-points) on 16 vCPUs (Intel Xeon).", "Together these used 3.7 vCPU-hours."]}}